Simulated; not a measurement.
{"formula": "Ba2ZnSb2", "space_group": "Ibam", "property": "Seebeck coefficient against doping and temperature", "of": {"carriers": "holes"}, "method": {"name": "Boltzmann equation at a constant relaxation time, on r²SCAN's bands with spin–orbit coupling and without rVV10", "program": "The DFT code and BoltzTraP2 26.3.1", "known_error": "In our tests on 18 doped crystals with gaps under 1 eV in r²SCAN, it missed 76 measured coefficients by 24 μV/K in the median, and nine in ten by under 100."}, "notes": ["BoltzTraP2 interpolated the bands from 244 k-points that symmetry leaves distinct, and misses further points near the edges by about 1 meV.", "The undoped values hang on the gap, and the coefficient above all on the assumption that electrons and holes have the same relaxation time. At 300 K they hold only for a perfect crystal, since a real one's defects can outnumber so few carriers.", "Each mass is that of one parabolic band with as many holes and the same conductivity or Seebeck coefficient. Those are of the holes alone, and count the undoped crystal's own among them.", "The values without an axis are for grains of all orientations side by side.", "While one sign of carrier conducts, the coefficient depends on how the relaxation time changes with energy, and not on its length. The second set of values has scattering in proportion to the density of states, which in doped crystals missed measurements by more, nearly always falling short, and sometimes had the wrong sign.", "The highest power factor is sought among the dopings of 10¹⁷ to 10²¹ per cm³ that give the coefficient the carriers' own sign, and leave the Fermi level within 0.5 eV of the gap.", "Doping only moves the Fermi level in the static crystal's bands, which is crude at 10²¹ per cm³. Phonon drag and polarons are left out, and whether the crystal can be so doped or so heated isn't calculated.", "The remaining notes are on the crystal's structure and ground state.", "Without spin–orbit coupling, a narrow gap in r²SCAN+rVV10 of a compound of Sb, Te, Hg or Tl can be too wide as well as too narrow.", "With spin–orbit coupling a gap in r²SCAN+rVV10 is usually too narrow, so it needn't be nearer the real one than the gap without."], "caution": "Some of these results are doubtful; see the notes after them.", "structure": {"cell": {"a": 7.197, "b": 14.161, "c": 6.966}, "sites": [["Ba", "8j", 0.2038, 0.3632, 0], ["Zn", "4a", 0, 0, 0.25], ["Sb", "8j", 0.2054, 0.1104, 0]], "relaxed_in": "r²SCAN+rVV10", "starting_structure": "a measured one from the Crystallography Open Database"}, "values": {"net_doping_per_cm3": [1e+18, 1e+19, 1e+20, 1e+21], "seebeck_coefficient_microvolt_per_K": {"300 K": [462, 270, 110, 40], "600 K": [219, 356, 192, 74], "900 K": [58, 175, 242, 101]}, "seebeck_coefficient_with_scattering_by_density_of_states_microvolt_per_K": {"300 K": [386, 201, 60, 9], "600 K": [262, 285, 119, 29], "900 K": [107, 177, 164, 47]}, "seebeck_coefficient_by_axis_microvolt_per_K": {"a": {"300 K": [472, 279, 117, 26], "600 K": [317, 370, 198, 56], "900 K": [144, 237, 242, 84]}, "b": {"300 K": [433, 243, 88, 18], "600 K": [79, 309, 155, 41], "900 K": [-88, 36, 191, 67]}, "c": {"300 K": [498, 301, 124, 60], "600 K": [296, 389, 217, 98], "900 K": [140, 247, 275, 123]}}, "conductivity_over_relaxation_time_1e18_per_ohm_m_s": {"300 K": [0.055, 0.54, 5.0, 33], "600 K": [0.13, 0.49, 4.5, 32], "900 K": [0.82, 0.94, 4.0, 31]}, "conductivity_over_relaxation_time_by_axis_1e18_per_ohm_m_s": {"a": {"300 K": [0.053, 0.53, 5.2, 38], "600 K": [0.13, 0.51, 4.8, 34], "900 K": [0.75, 0.91, 4.3, 31]}, "b": {"300 K": [0.07, 0.66, 4.9, 17], "600 K": [0.16, 0.48, 3.8, 16], "900 K": [0.89, 0.91, 3.0, 15]}, "c": {"300 K": [0.041, 0.43, 4.8, 46], "600 K": [0.12, 0.48, 4.7, 47], "900 K": [0.82, 0.99, 4.8, 46]}}, "undoped_seebeck_coefficient_microvolt_per_K": {"300 K": 202, "600 K": 89, "900 K": 43}, "undoped_seebeck_coefficient_with_scattering_by_density_of_states_microvolt_per_K": {"300 K": 390, "600 K": 181, "900 K": 97}, "undoped_seebeck_coefficient_by_axis_microvolt_per_K": {"a": {"300 K": 425, "600 K": 217, "900 K": 130}, "b": {"300 K": 54, "600 K": -62, "900 K": -102}, "c": {"300 K": 252, "600 K": 177, "900 K": 124}}, "undoped_conductivity_over_relaxation_time_1e18_per_ohm_m_s": {"300 K": 0.00083, "600 K": 0.12, "900 K": 0.81}, "undoped_conductivity_over_relaxation_time_by_axis_1e18_per_ohm_m_s": {"a": {"300 K": 0.00067, "600 K": 0.11, "900 K": 0.73}, "b": {"300 K": 0.0012, "600 K": 0.15, "900 K": 0.9}, "c": {"300 K": 0.00061, "600 K": 0.1, "900 K": 0.81}}, "undoped_carriers_of_each_sign_per_cm3": {"300 K": 9500000000000000.0, "600 K": 1.5e+18, "900 K": 1.1e+19}, "fermi_level_below_the_valence_band_top_eV": {"300 K": [-0.07, 0.0, 0.09, 0.31], "600 K": [-0.17, -0.08, 0.06, 0.3], "900 K": [-0.18, -0.15, 0.0, 0.28]}, "conductivity_mass_in_electron_masses": {"300 K": [0.51, 0.52, 0.57, 0.84], "600 K": [0.59, 0.59, 0.63, 0.87], "900 K": [0.68, 0.68, 0.71, 0.92]}, "seebeck_mass_in_electron_masses": {"300 K": [0.78, 0.8, 0.87, 1.3], "600 K": [0.91, 0.91, 0.97, 1.3], "900 K": [1.0, 1.0, 1.1, 1.2]}, "highest_power_factor_over_relaxation_time_1e10_W_per_m_K2_s": {"300 K": 6.0, "600 K": 19, "900 K": 34}, "doping_at_that_power_factor_per_cm3": {"300 K": 8e+19, "600 K": 4e+20, "900 K": 5e+20}, "seebeck_coefficient_at_that_power_factor_microvolt_per_K": {"300 K": 125, "600 K": 110, "900 K": 138}, "gap_of_these_bands_eV": 0.4}, "ground_state": {"method": "r²SCAN+rVV10", "program": "dft", "energy_above_hull_meV_per_atom": 0, "magnetic_order": "none"}, "notes_on_the_results": {"notes": ["The undoped crystal's own electrons and holes change the coefficient by 10 μV/K or more up to 10¹⁹ per cm³ at 600 K and up to 10¹⁹ at 900 K, and the second set's often at heavier doping and lower temperature too. Those values hang on the gap, and on giving electrons and holes the same relaxation time. r²SCAN usually makes a gap too narrow. HSE06 gives these bands a gap of 0.58 eV.", "The bands have a gap of 0.40 eV, against a gap of 0.59 eV without spin–orbit coupling.", "Within 0.3 eV of their top, the valence bands have maxima at Γ (one valley) and at Γ (one valley, 0.02 eV lower)."]}, "run_times": {"this_property": ["r²SCAN single point, 2 runs (10 atoms): 12 s (32 k-points) and 15 s (128 k-points) on 4 vCPUs (AMD EPYC).", "r²SCAN single point with band energies (10 atoms, 72 k-points, bands at 80 k-points): 10 s on 16 vCPUs (AMD EPYC).", "r²SCAN single point with band energies (10 atoms, 72 k-points, bands at 22 k-points): 18 s on 4 vCPUs (AMD EPYC).", "r²SCAN+SOC single point with band energies, 4 runs (10 atoms, 48 k-points): from 11 s (bands at 4 k-points) to 55 s (bands at 119 k-points) on 16 vCPUs (AMD EPYC), summing to 2.4 min.", "BoltzTraP2, band interpolation and Boltzmann transport (10 atoms, 8 bands, 244 irreducible k-points): 9 s on 4 vCPUs (AMD EPYC).", "BoltzTraP2, band interpolation and search for valleys (10 atoms, 8 bands, 244 irreducible k-points): 5 s on 4 vCPUs (AMD EPYC).", "Together these used 44 vCPU-minutes."]}}